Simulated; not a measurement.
{"material": "amorphous Si₅₆La₃₀Mg₈K₆ oxide", "nominal_atomic_percent": {"K": 2.24, "La": 11.19, "Mg": 2.99, "O": 62.69, "Si": 20.9}, "how_its_cells_were_made": "The learned potential PET-MAD-S 1.6 cooled 6 melts of about 101 atoms (starting temperature 3600 to 4200 K) at 79 to 92 K/ps, with its pressure corrected to DFT's, to 45% of their starting temperature, and then to 300 K in a few ps. VASP, in r²SCAN+rVV10 without spin, then relaxed each glass's atoms and volume at 0 K. Springs kept the hot anions from pairing. So fast a quench leaves more disorder than a real glass has, and the composition may really crystallise or unmix.", "cell": "Number 4 of 6. One cell's values scatter about the glass's.", "atoms_in_the_cell": {"K": 2, "La": 12, "Mg": 3, "O": 64, "Si": 21}, "structure": {"method": "A learned potential's quench, last relaxed in r²SCAN+rVV10 by our DFT code.", "cubic_cell_side_angstrom": 11.347, "positions_angstrom": {"K": [[10.04, 5.04, 6.12], [10.4, 4.34, 10.24]], "La": [[4.77, 1.15, 7.61], [3.46, 3.27, 10.82], [5.94, 9.11, 1.15], [3.0, 10.87, 3.75], [6.71, 10.82, 4.6], [10.55, 10.65, 8.53], [5.57, 6.93, 9.08], [2.77, 4.62, 7.43], [3.98, 7.56, 3.93], [4.12, 3.55, 3.74], [9.32, 0.13, 1.38], [10.9, 8.23, 11.28]], "Mg": [[10.0, 6.03, 2.23], [0.61, 3.14, 3.01], [6.97, 5.25, 3.54]], "O": [[4.82, 0.78, 9.94], [4.35, 7.36, 1.51], [7.48, 6.19, 6.45], [7.66, 8.31, 7.95], [4.97, 9.75, 3.29], [6.28, 7.18, 3.66], [0.32, 3.93, 7.78], [11.1, 7.58, 2.19], [9.28, 6.4, 0.46], [3.59, 9.83, 10.78], [8.66, 6.45, 3.58], [2.59, 4.11, 1.9], [0.77, 6.91, 5.56], [9.17, 9.19, 10.12], [7.53, 4.44, 0.33], [3.57, 2.84, 8.6], [5.89, 2.51, 1.16], [8.89, 2.92, 5.08], [8.22, 0.87, 3.52], [1.85, 6.38, 0.52], [4.74, 5.33, 11.07], [9.77, 7.51, 6.48], [2.94, 7.59, 9.69], [7.62, 3.72, 7.18], [7.91, 9.07, 2.69], [2.9, 0.47, 5.94], [1.03, 2.83, 11.03], [6.66, 6.78, 0.71], [10.85, 8.93, 4.43], [7.89, 3.44, 2.72], [6.49, 9.12, 10.07], [4.08, 0.51, 1.09], [0.2, 9.32, 6.95], [5.09, 1.27, 3.36], [3.23, 2.94, 5.87], [9.67, 2.03, 7.38], [3.19, 9.13, 5.47], [1.87, 6.31, 3.12], [0.64, 1.85, 6.17], [10.3, 2.18, 2.85], [2.48, 5.05, 9.67], [3.29, 9.79, 8.17], [0.09, 4.77, 1.86], [1.84, 9.04, 3.09], [8.48, 2.04, 0.5], [4.74, 7.82, 7.12], [3.05, 5.61, 5.18], [6.08, 4.41, 5.08], [0.72, 4.41, 4.58], [11.05, 10.09, 1.98], [10.92, 0.43, 10.87], [5.24, 10.41, 6.49], [7.81, 8.54, 5.24], [1.09, 9.52, 9.8], [0.39, 6.71, 9.77], [5.37, 5.04, 2.37], [5.32, 5.04, 7.59], [7.65, 6.11, 9.66], [0.46, 1.45, 8.75], [7.12, 1.28, 6.33], [6.66, 11.33, 1.5], [8.21, 10.79, 8.44], [2.27, 0.71, 10.54], [2.0, 1.88, 3.86]], "Si": [[7.76, 7.82, 3.7], [8.16, 7.65, 6.58], [1.51, 5.78, 4.64], [6.54, 4.83, 6.58], [0.24, 8.91, 2.95], [1.58, 5.39, 1.78], [11.15, 8.23, 5.88], [7.47, 3.07, 1.12], [3.73, 0.1, 10.86], [2.63, 9.2, 9.55], [11.29, 2.43, 7.52], [8.27, 2.38, 6.52], [0.78, 1.39, 10.42], [2.12, 1.81, 5.5], [5.51, 1.03, 1.8], [1.88, 6.41, 10.23], [8.88, 2.33, 3.57], [7.81, 9.43, 9.19], [4.1, 9.26, 6.8], [7.85, 5.97, 11.22], [5.17, 6.03, 1.09]]}}, "density": {"method": "The volume that VASP's r²SCAN+rVV10 gave after the learned potential's quench.", "known_error": "It was 4% from the measured density (root mean square) in 45 oxide glasses and dense films.", "g_per_cm3": 3.9}, "thermal_conductivity": {"method": "Calculated by the harmonic theory of Allen and Feldman, in r²SCAN+rVV10 without spin, by our plane-wave PAW DFT code. That relaxed the cell's atoms again at its volume, to 0.003 eV/Å, and found its force constants by perturbation theory, at 500 eV and Γ. They were interpolated to 4×4×4 wavevectors, with the long-ranged forces of the Born charges. A mode's diffusivity sums its couplings to the others by the heat flux, and we gave that sum's delta function a Gaussian's standard deviation of 1.2 meV, which is four spacings of the lower half of the modes. The modes have Bose–Einstein statistics, and the structure is frozen at every temperature. Anharmonicity, the long free paths of sound waves, any electrons' heat and a film's interfaces are left out.", "known_error": "It usually reads low, and it failed its check on films. For about 55 bulk oxide glasses at room temperature, it gave a median 0.8 of the measured value, and 0.65 to 1.1 for eight in ten. About a quarter of those were measured as diffusivities, which we multiplied by our own heat capacities. For 19 oxide and nitride films the median was 0.8 too, but that range was 0.5 to 1.6, and it predicted the changes between one laboratory's films no better than assuming none. In–Zn and In–Ga–Zn oxides read 0.45 to 0.75, and no oxide of Hf or Zr could be checked. Other temperatures are nearly unchecked, and the cold values can be much lower still, as Si₃N₄'s was at 100 K.", "at_300_k_w_per_m_k": 0.605, "along_x_y_and_z_at_300_k_w_per_m_k": [0.575, 0.634, 0.605], "by_temperature_w_per_m_k": {"100 K": 0.34, "150 K": 0.443, "200 K": 0.515, "250 K": 0.566, "300 K": 0.605, "400 K": 0.658, "500 K": 0.691, "600 K": 0.712}}, "dielectric_response": {"method": "Perturbation theory in r²SCAN+rVV10 by our DFT code, on a shifted 2×2×2 mesh, with the ions' part from the harmonic modes at Γ. One soft mode can dominate that part in a cell.", "known_error": "These weren't themselves checked against measurements. In 356 oxide cells both constants were a median 2% above those of a method in VASP, whose static constant erred by about 25% against measured oxides. That one was 1.6 to 1.8 times too high for five of nine films with much La or Zr, and only 0.4 to 0.6 of the four highest measured constants, those of Nb₂O₅, SrTa₂O₆, LaLuO₃ and a bismuth borate.", "electronic_dielectric_constant": 2.92, "static_dielectric_constant": 11.1, "mean_born_charges_e": {"K": 1.22, "La": 3.92, "Mg": 2.05, "O": -1.92, "Si": 3.21}}, "run_times": ["r²SCAN+rVV10 relaxation, perturbation theory with a field and Allen–Feldman sums in our DFT code (102 atoms): 574 s on 16 vCPUs (AMD EPYC)."]}